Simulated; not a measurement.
{"material": "amorphous Al₃₈In₃₆Sn₂₆ oxide", "family": "amorphous oxide semiconductors", "design": {"base": "In", "second": "Al", "second_percent": 38, "third": "Sn", "third_percent": 26, "fourth": null, "fourth_percent": 0}, "nominal_atomic_percent": {"Al": 14.45, "In": 13.69, "O": 61.98, "Sn": 9.89}, "method": "The learned potential PET-MAD-S 1.6 cooled 6 melts of about 100 atoms (starting temperature 3500 to 4100 K) at 76 to 90 K/ps, with its pressure corrected to DFT's, to 45% of their starting temperature, and then to 300 K in a few ps. r²SCAN+rVV10 then relaxed each glass's atoms and volume at 0 K. Springs kept the hot anions from pairing. So fast a quench leaves more disorder than a real glass has, and the composition may really crystallise or unmix. VASP then calculated the cells in r²SCAN+rVV10 at one k-point, without spin. A cell counts as relaxed if no force is over 0.15 eV/Å. A learned potential proposes how the ions follow a strain or a field, and directions in which it slides are pinned. That can leave one cell's modulus a fifth too high. The moduli are Voigt's averages, an upper bound. Neighbours are counted within 1.32 times the cation's usual distance to its three nearest anions, and their means are over the cations. The mean bond length averages each kind of bond's median. The formation energy is from the elements' crystals and molecules, whose runs had their own cutoff and k-meshes, with no correction. The electrons' responses are plain r²SCAN's. The spectrum is of independent electrons on a finer mesh, with the empty bands raised by HSE06's shift. Tauc's line is fitted where α is 30,000 to 200,000 per cm, and no gap is given where it ends well below the cells' lowest transitions. The index is at 633 nm, from ε∞ in a finite field, with that spectrum's dispersion.", "check_against_measurements": {"summary": "Against measurements on dense films and bulk glasses of oxides and oxynitrides, this method's mean error, and its root-mean-square error in a change, were: density 1% low and 5% (45 cases); Young's modulus 18% low and 21% (29 cases); index 1% high and 3% (34 cases); dielectric constant κ 3% low and 37% (76 cases); Tauc gap 13% low and 23% (31 cases, and 1 with no value). Over amorphous materials of all sorts, they were 1% high and 2% for 50 bond lengths, and 1% high and 13% for 53 coordination numbers. No formation energy or thermal conductivity was compared.", "properties": {"density": {"bar": "met", "least_change_taken_as_resolved": "12%"}, "Young's modulus": {"bar": "missed, with an error in a change of 21% (23% among films), against a bar of 11% and 64% for predicting no change", "least_change_taken_as_resolved": "26%"}, "refractive index": {"bar": "missed, with an error in a change of 4.1% among films, against a bar of 3.5% and 19% for predicting no change", "least_change_taken_as_resolved": "7%"}, "dielectric constant κ": {"bar": "missed, with an error in a change of 37% (45% among films), against a bar of 15% and 90% for predicting no change", "least_change_taken_as_resolved": "57%"}, "mean bond length": {"bar": "missed, with an error in a change of 2.7% among films, against a bar of 2% and 22% for predicting no change", "least_change_taken_as_resolved": "4%"}, "mean coordination number": {"bar": "missed, with an error in a change of 13% (15% among films), against a bar of 10% and 69% for predicting no change", "least_change_taken_as_resolved": "17%"}}}, "density_g_per_cm3": {"mean": 5.624, "standard_error": 0.04, "cells": 6}, "youngs_modulus_gpa": {"mean": 128.668, "standard_error": 5.325, "cells": 6}, "refractive_index": {"mean": 1.939, "standard_error": 0.003, "cells": 4}, "static_dielectric_constant": {"mean": 12.638, "standard_error": 0.254, "cells": 4}, "mean_coordination": {"mean": 5.273, "standard_error": 0.056, "cells": 6}, "mean_bond_length_angstrom": {"mean": 2.01, "standard_error": 0.004, "cells": 6}, "formation_energy_ev_per_atom": {"mean": -2.293, "standard_error": 0.012, "cells": 6}, "reuss_lower_bound_on_youngs_modulus_gpa": 121.501, "neighbours": {"Al": {"O": {"number": 4.605, "median_distance_angstrom": 1.801}}, "In": {"O": {"number": 5.61, "median_distance_angstrom": 2.153}}, "O": {"Al": {"number": 1.07, "median_distance_angstrom": 1.801}, "In": {"number": 1.243, "median_distance_angstrom": 2.153}, "Sn": {"number": 0.922, "median_distance_angstrom": 2.06}}, "Sn": {"O": {"number": 5.78, "median_distance_angstrom": 2.06}}}, "notes_on_the_results": {"remarks": ["HSE06's highest filled and lowest empty levels at Γ, which may be a defect's, lie 3.01, 2.91, 2.56, 2.91 eV apart in the cells. It puts the six levels on each side of the gap 1.13 eV further apart, on average, than r²SCAN does.", "No Tauc gap is given, since the fitted line ends below the cells' lowest transitions.", "The cells' own indices are 1.932, 1.944, 1.937, 1.942, and those cells' mean density is 5.578 g/cm³."]}, "run_times": ["melt and quench on the learned potential PET-MAD-S 1.6 (with VASP's single points, to correct its pressure), 6 runs (97 to 100 atoms): 2,379 to 4,351 s each on 16 vCPUs (AMD EPYC, Intel Xeon).", "r²SCAN+rVV10 relaxation in VASP, 6 runs (97 to 100 atoms): 355 to 709 s each on 16 vCPUs (AMD EPYC, Intel Xeon).", "r²SCAN response to a field in VASP, 4 runs (100 atoms): 1,707 to 3,138 s each on 16 vCPUs (AMD EPYC).", "r²SCAN+rVV10 force constants in VASP, 4 runs (100 atoms): 747 to 1,174 s each on 16 vCPUs (AMD EPYC).", "r²SCAN+rVV10 elastic constants in VASP, 6 runs (97 to 100 atoms): 931 to 1,755 s each on 16 vCPUs (AMD EPYC, Intel Xeon).", "HSE06 levels in VASP, 4 runs (100 atoms): 103 to 471 s each on 16 vCPUs (AMD EPYC, Intel Xeon).", "r²SCAN optical spectrum in VASP, 4 runs (100 atoms): 827 to 2,564 s each on 16 vCPUs (AMD EPYC, Intel Xeon)."]}